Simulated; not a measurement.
{"material": "Cr(110) on SrO-ended SrTiO₃(001) (cubic perovskite structure)", "family": "metal films on oxides and halides", "design": {"metal": "Cr(110)", "substrate": "SrTiO3(001):SrO"}, "interface": "Cr(110) on SrO-ended SrTiO₃(001) (cubic perovskite structure)", "metal_structure": "bcc", "model": "A clean film on a clean face, at 0 K. It is strained to a common cell with at least six of its atoms to a layer, and never to a smaller one or a multiple of that, even where the two lattices match, so it usually meets the face at many different sites. The work of adhesion is the work to part them, or twice the metal's surface energy if that is less. The contact angle follows from it by the Young–Dupré equation.", "method": "r²SCAN+rVV10 with PAW at 450 eV, in our DFT code. The learned potential PET-MAD searched for the face's reconstruction and the film's placing, and DFT relaxed the lowest that it found, with the ceramic's lower half held and the film's outer layers rigid. There is no dipole correction. Each material's crystal and surface energy, and an insulator's band edges, were calculated once beforehand, and aren't among this design's timed runs.", "check_against_measurements": {"summary": "The work of adhesion was compared with published wetting, mostly read at second hand (Harding 1970, Ogino 1973, Li 1992, Gladkikh 2015, and others). Nearly all is of liquid drops, whose works were divided by 0.78, the median ratio of the liquids' measured tensions to the calculated surface energies. On 46 pairs, changes were 0.73 J/m² off, against 0.84 for predicting none, but changes of substrate alone were no better than predicting none, and Fe, Co and Ni on silica came out about 1 J/m² too low. So the least change is supported only for a change of metal. A single contact angle, fitted to all pairs, does better, at 0.60. Pairs that reacted in the laboratory were left out, though some are allowed here, such as Ti on MgO. The angle was not scored, and the height and the barrier are unchecked. Three pairs that were found later, on Y₂O₃ and BaTiO₃, were missed by 0.4 to 0.6 J/m², and leave those figures nearly as they are. Only 16 of the listed crystals were compared, so the rest are unchecked, as are films of Sb, Bi and compounds.", "properties": {"work of adhesion": {"bar": "missed, with an error in a change of 0.73 J/m² where at most 0.45 was allowed, and 73% of signs right where 80% were needed", "least_change_taken_as_resolved": "0.8 J/m²"}}, "failed": {"a work of adhesion's change between two substrates": "an error in a change of 0.68 J/m², against a bar of 0.45 and 0.60 for predicting no change"}}, "warnings": ["A barrier below about 1 eV may be no barrier at all, since r²SCAN's Fermi level stops near its own conduction edge, which lies up to 0.8 eV below HSE06's.", "This method makes chromium far too magnetic, with 2.4 to 2.8 μB inside test films and a lattice constant of 2.945 Å in our DFT code, and 2.7 μB and 2.950 Å for the crystal in VASP, against a measured 0.62 μB and 2.884 Å (as quoted by Harris-Lee et al. 2021, arXiv:2103.02532). Held nonmagnetic, in cells of other strains, its surface energy was a quarter higher, and its work to part about 0.1 J/m² higher on three oxides and 1.0 higher on one nitride. So its values needn't be real chromium's.", "The pair was screened for reactions by a potential with no spin, which can miss this metal's.", "There is no Hubbard U, and no spin unless the metal is a magnet, so electrons that pass to the oxide's cations are poorly described."], "work_of_adhesion_J_per_m2": 1.01, "work_to_part_J_per_m2": 1.01, "work_to_part_before_sides_relax_J_per_m2": 1.74, "work_to_part_by_PET_MAD_J_per_m2": 0.93, "given_back_as_sides_relax_J_per_m2": {"film": 0.5, "ceramic": 0.23}, "contact_angle_degrees": 133, "metal_surface_energy_J_per_m2": 3.13, "ceramic_surface_energy_mean_of_both_faces_J_per_m2": 1.43, "first_layer_above_highest_ceramic_atom_angstrom": 2.34, "first_layer_to_nearest_ceramic_atom": {"Cr–Sr": {"least_angstrom": 2.95, "mean_angstrom": 3.16, "film_atoms": 12, "film_atoms_near_the_least": 10, "near_means_within_angstrom": 0.35}, "Cr–O": {"least_angstrom": 1.98, "mean_angstrom": 2.83, "film_atoms": 12, "film_atoms_near_the_least": 5, "near_means_within_angstrom": 0.35}, "Cr–Ti": {"least_angstrom": 3.97, "mean_angstrom": 4.63, "film_atoms": 12, "film_atoms_near_the_least": 5, "near_means_within_angstrom": 0.35}}, "in_the_top_angstrom_of_a_cell_of_the_bare_face": "1 O and 1 Sr", "area_angstrom2": 75.9, "film_principal_strains": [0.0461, -0.0137], "angle_as_laid_between_film_shortest_in_plane_bond_and_face_shortest_repeat_degrees": 7.1, "k_mesh": [3, 3, 1], "electron_barrier_with_HSE06_edges_eV": 0.32, "ceramic_HSE06_gap_on_its_mesh_eV": 3.36, "barrier_range_over_the_middle_atoms_eV": 0.15, "barrier_definition": "The bulk's HSE06 conduction edge, lined up on the electrostatic potential at the slab's middle atoms, less the slab's r²SCAN+rVV10 Fermi level. The range is the span of those atoms' line-ups. That span is between single sites of a thin, relaxed slab, and isn't the mean's error. In 173 test designs the innermost atoms alone moved the mean by at most about 0.25 eV.", "bulk_HSE06_and_r2SCAN_edges_seconds_on_16_CPUs": 19, "structure_relaxed_by_PET_MAD": {"cell_angstrom": [[3.897, 7.794, 0.0], [-7.794, 3.897, 0.0], [0.0, 0.0, 29.096]], "elements": ["Sr", "Sr", "Sr", "Sr", "Sr", "O", "O", "O", "O", "O", "Ti", "Ti", "Ti", "Ti", "Ti", "O", "O", "O", "O", "O", "O", "O", "O", "O", "O", "Sr", "Sr", "Sr", "Sr", "Sr", "O", "O", "O", "O", "O", "Ti", "Ti", "Ti", "Ti", "Ti", "O", "O", "O", "O", "O", "O", "O", "O", "O", "O", "Sr", "Sr", "Sr", "Sr", "Sr", "O", "O", "O", "O", "O", "Ti", "Ti", "Ti", "Ti", "Ti", "O", "O", "O", "O", "O", "O", "O", "O", "O", "O", "Cr", "Cr", "Cr", "Cr", "Cr", "Cr", "Cr", "Cr", "Cr", "Cr", "Cr", "Cr", "Cr", "Cr", "Cr", "Cr", "Cr", "Cr", "Cr", "Cr", "Cr", "Cr", "Cr", "Cr", "Cr", "Cr", "Cr", "Cr", "Cr", "Cr", "Cr", "Cr", "Cr", "Cr", "Cr", "Cr", "Cr", "Cr", "Cr", "Cr", "Cr", "Cr", "Cr", "Cr", "Cr", "Cr", "Cr", "Cr"], "positions_angstrom": [[-3.88, 3.898, 15.094], [-3.912, 7.805, 15.036], [-3.857, 11.673, 15.05], [-0.046, 3.907, 15.03], [0.018, 7.81, 15.015], [-1.745, 1.804, 15.374], [-1.817, 6.054, 15.406], [-1.938, 9.558, 15.419], [-5.986, 6.051, 15.402], [1.743, 5.719, 15.359], [-1.927, 1.931, 13.298], [-1.949, 5.867, 13.302], [-1.944, 9.734, 13.303], [-5.855, 5.862, 13.294], [1.924, 5.833, 13.297], [0.014, 9.755, 13.392], [-3.897, 5.844, 13.441], [-3.9, 9.749, 13.386], [0.012, 1.942, 13.264], [-0.015, 5.846, 13.252], [-1.954, 3.9, 13.415], [-1.951, 7.804, 13.257], [-5.828, 3.899, 13.453], [-5.842, 7.792, 13.26], [1.953, 7.779, 13.324], [-3.893, 3.898, 11.281], [-3.904, 7.798, 11.271], [-0.008, -0.006, 11.274], [-0.004, 3.904, 11.272], [0.003, 7.788, 11.27], [-1.968, 1.961, 11.382], [-1.994, 5.816, 11.381], [-1.945, 9.788, 11.394], [-5.801, 5.804, 11.385], [1.969, 5.854, 11.362], [-1.949, 1.949, 9.406], [-1.949, 5.846, 9.406], [-1.949, 9.743, 9.406], [-5.846, 5.846, 9.406], [1.948, 5.846, 9.406], [-3.897, 1.949, 9.406], [-3.897, 5.846, 9.406], [-3.897, 9.743, 9.406], [0.0, 1.949, 9.406], [0.0, 5.846, 9.406], [-1.949, 3.897, 9.406], [-1.949, 7.794, 9.406], [-5.846, 3.897, 9.406], [1.948, 3.897, 9.406], [1.948, 7.794, 9.406], [-3.884, 3.912, 7.338], [-3.884, 7.809, 7.338], [-7.781, 3.912, 7.338], [0.014, 3.912, 7.338], [0.014, 7.809, 7.338], [-1.96, 1.939, 7.431], [-1.96, 5.836, 7.431], [-1.96, 9.734, 7.431], [-5.857, 5.836, 7.431], [1.937, 5.836, 7.431], [-1.901, 1.997, 5.595], [-1.901, 5.894, 5.595], [-1.901, 9.791, 5.595], [-5.798, 5.894, 5.595], [1.996, 5.894, 5.595], [-0.046, 9.705, 5.501], [-3.943, 5.808, 5.501], [-3.943, 9.705, 5.501], [-0.046, 1.911, 5.501], [-0.046, 5.808, 5.501], [-1.991, 3.857, 5.5], [-1.991, 7.754, 5.5], [-5.888, 3.857, 5.5], [1.906, 3.857, 5.5], [1.906, 7.754, 5.5], [2.267, 9.459, 17.202], [5.447, 13.448, 17.222], [0.313, 10.397, 17.938], [2.096, 13.928, 17.268], [-2.168, 11.678, 17.874], [-0.264, 15.647, 17.924], [5.755, 10.064, 17.224], [3.342, 6.531, 17.904], [2.452, 11.832, 17.888], [0.774, 7.783, 17.901], [0.011, 13.087, 17.908], [-1.936, 9.571, 17.241], [3.931, 11.089, 19.553], [1.987, 7.202, 19.651], [1.346, 12.406, 19.67], [-0.648, 8.455, 19.595], [-1.28, 13.698, 19.655], [-3.199, 9.78, 19.649], [4.242, 8.562, 19.58], [6.207, 12.349, 19.586], [1.637, 9.799, 19.664], [3.632, 13.664, 19.532], [-0.981, 11.071, 19.69], [1.025, 15.01, 19.601], [2.951, 9.14, 21.513], [4.899, 13.038, 21.513], [0.353, 10.44, 21.513], [2.301, 14.337, 21.513], [-2.245, 11.738, 21.513], [-0.297, 15.636, 21.513], [5.224, 10.44, 21.513], [3.276, 6.542, 21.513], [2.626, 11.738, 21.513], [0.678, 7.842, 21.513], [0.028, 13.038, 21.513], [-1.921, 9.14, 21.513], [3.925, 11.089, 23.596], [1.976, 7.192, 23.596], [1.327, 12.388, 23.596], [-0.622, 8.491, 23.596], [-1.271, 13.687, 23.596], [-3.22, 9.79, 23.596], [4.25, 8.491, 23.596], [6.198, 12.388, 23.596], [1.652, 9.79, 23.596], [3.6, 13.687, 23.596], [-0.946, 11.089, 23.596], [1.002, 14.986, 23.596]]}, "structure_relaxed_by_DFT": {"cell_angstrom": [[3.897, 7.794, 0.0], [-7.794, 3.897, 0.0], [0.0, 0.0, 29.096]], "elements": ["Sr", "Sr", "Sr", "Sr", "Sr", "O", "O", "O", "O", "O", "Ti", "Ti", "Ti", "Ti", "Ti", "O", "O", "O", "O", "O", "O", "O", "O", "O", "O", "Sr", "Sr", "Sr", "Sr", "Sr", "O", "O", "O", "O", "O", "Ti", "Ti", "Ti", "Ti", "Ti", "O", "O", "O", "O", "O", "O", "O", "O", "O", "O", "Sr", "Sr", "Sr", "Sr", "Sr", "O", "O", "O", "O", "O", "Ti", "Ti", "Ti", "Ti", "Ti", "O", "O", "O", "O", "O", "O", "O", "O", "O", "O", "Cr", "Cr", "Cr", "Cr", "Cr", "Cr", "Cr", "Cr", "Cr", "Cr", "Cr", "Cr", "Cr", "Cr", "Cr", "Cr", "Cr", "Cr", "Cr", "Cr", "Cr", "Cr", "Cr", "Cr", "Cr", "Cr", "Cr", "Cr", "Cr", "Cr", "Cr", "Cr", "Cr", "Cr", "Cr", "Cr", "Cr", "Cr", "Cr", "Cr", "Cr", "Cr", "Cr", "Cr", "Cr", "Cr", "Cr", "Cr"], "positions_angstrom": [[-3.89, 3.898, 15.029], [-3.945, 7.788, 14.998], [-3.859, 11.659, 14.963], [-0.052, 3.89, 14.902], [0.064, 7.801, 14.96], [-1.717, 1.822, 15.313], [-1.847, 6.032, 15.281], [-1.948, 9.586, 15.295], [-5.997, 6.018, 15.297], [1.763, 5.732, 15.304], [-1.923, 1.93, 13.305], [-1.947, 5.875, 13.299], [-1.942, 9.717, 13.308], [-5.858, 5.853, 13.308], [1.929, 5.823, 13.293], [0.021, 9.74, 13.344], [-3.903, 5.844, 13.361], [-3.908, 9.731, 13.321], [0.006, 1.934, 13.182], [-0.011, 5.842, 13.193], [-1.975, 3.893, 13.346], [-1.949, 7.797, 13.191], [-5.826, 3.893, 13.374], [-5.848, 7.791, 13.203], [1.958, 7.771, 13.275], [-3.896, 3.899, 11.288], [-3.906, 7.791, 11.273], [0.002, -0.005, 11.273], [-0.004, 3.897, 11.262], [0.008, 7.79, 11.269], [-1.971, 1.95, 11.348], [-1.991, 5.815, 11.339], [-1.941, 9.782, 11.356], [-5.808, 5.811, 11.342], [1.965, 5.854, 11.329], [-1.949, 1.949, 9.406], [-1.949, 5.846, 9.406], [-1.949, 9.743, 9.406], [-5.846, 5.846, 9.406], [1.948, 5.846, 9.406], [-3.897, 1.949, 9.406], [-3.897, 5.846, 9.406], [-3.897, 9.743, 9.406], [0.0, 1.949, 9.406], [0.0, 5.846, 9.406], [-1.949, 3.897, 9.406], [-1.949, 7.794, 9.406], [-5.846, 3.897, 9.406], [1.948, 3.897, 9.406], [1.948, 7.794, 9.406], [-3.884, 3.912, 7.338], [-3.884, 7.809, 7.338], [-7.781, 3.912, 7.338], [0.014, 3.912, 7.338], [0.014, 7.809, 7.338], [-1.96, 1.939, 7.431], [-1.96, 5.836, 7.431], [-1.96, 9.734, 7.431], [-5.857, 5.836, 7.431], [1.937, 5.836, 7.431], [-1.901, 1.997, 5.595], [-1.901, 5.894, 5.595], [-1.901, 9.791, 5.595], [-5.798, 5.894, 5.595], [1.996, 5.894, 5.595], [-0.046, 9.705, 5.501], [-3.943, 5.808, 5.501], [-3.943, 9.705, 5.501], [-0.046, 1.911, 5.501], [-0.046, 5.808, 5.501], [-1.991, 3.857, 5.5], [-1.991, 7.754, 5.5], [-5.888, 3.857, 5.5], [1.906, 3.857, 5.5], [1.906, 7.754, 5.5], [2.734, 9.316, 17.342], [5.083, 13.196, 17.308], [0.284, 10.513, 17.938], [2.241, 14.225, 17.246], [-2.258, 11.821, 17.868], [-0.208, 15.7, 17.946], [5.398, 10.394, 17.317], [3.289, 6.66, 17.873], [2.662, 11.808, 17.857], [0.595, 7.906, 17.916], [0.07, 13.085, 17.94], [-1.945, 9.338, 17.263], [3.958, 11.146, 19.771], [1.972, 7.264, 19.864], [1.353, 12.464, 19.896], [-0.668, 8.535, 19.842], [-1.275, 13.761, 19.86], [-3.21, 9.867, 19.856], [4.236, 8.606, 19.812], [6.177, 12.442, 19.814], [1.66, 9.851, 19.854], [3.609, 13.738, 19.797], [-0.97, 11.139, 19.896], [1.05, 15.061, 19.849], [2.952, 9.205, 21.924], [4.901, 13.102, 21.924], [0.354, 10.504, 21.924], [2.303, 14.401, 21.924], [-2.244, 11.803, 21.924], [-0.295, 15.7, 21.924], [5.226, 10.504, 21.925], [3.277, 6.607, 21.925], [2.628, 11.803, 21.925], [0.679, 7.906, 21.925], [0.029, 13.102, 21.925], [-1.919, 9.205, 21.925], [3.926, 11.154, 24.007], [1.978, 7.257, 24.007], [1.328, 12.453, 24.007], [-0.62, 8.556, 24.007], [-1.27, 13.752, 24.007], [-3.218, 9.855, 24.007], [4.251, 8.556, 24.007], [6.2, 12.453, 24.007], [1.653, 9.855, 24.007], [3.602, 13.752, 24.007], [-0.945, 11.154, 24.007], [1.004, 15.051, 24.007]]}, "run_times": ["search of a film's placings with PET-MAD (123 atoms): 129 s on 16 vCPUs (AMD EPYC).", "r²SCAN+rVV10 relaxation of a slab in our DFT code (123 atoms): 682 s on 60 vCPUs (AMD EPYC).", "r²SCAN+rVV10 relaxation of a slab in our DFT code, 5 runs (48 to 75 atoms): 47 to 342 s each on 16 vCPUs (AMD EPYC, Intel Xeon).", "r²SCAN+rVV10 levels of a slab in our DFT code (123 atoms): 149 s on 60 vCPUs (Intel Xeon)."]}